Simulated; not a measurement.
{"series": "Wet etching by H₂O₂, as an oxidant, with 2 further water molecules: Si–H, with H or SiH₃ on the centre", "what_changes": "the number of SiH₃ groups on the centre", "about": "These values are gathered from the members' own records, and the series may have further members that aren't given here. A pair of members is compared in the methods that have both. The methods disagree on it if two put it in opposite orders, each by more than any stated margin, and it's otherwise too close to tell if one is within that margin. Signs are counted likewise. A percentage is null where the mean size is within the margin. Agreement between methods doesn't show that they're right.", "quantities": [{"quantity": "the free-energy barrier at 25 °C, in kJ/mol, as the largest rise from the separate reactants, their complex or an intermediate", "methods_and_checks": ["Each cluster is a free molecule, whose name gives the bond that breaks after a dash, or as atoms 1 and 2 of its SMILES, and one step's rate isn't a film's etch rate. The functionals' values are def2-TZVPD single points by PySCF 2.15.1, in SMD water unless another continuum is named, on B3LYP-D4's structures, which a learned potential proposed, and with B3LYP-D4's vibrations. Any CCSD(T) is Psi4 1.11's DLPNO, with MP2's correction to the basis limit and ωB97M-V's solvation. The separate reactants are the cluster alone, and the etchant with its waters, each at 1 mol/L but for water, which is pure. Every method's barrier is along the path whose top is the lowest found by ωB97M-V, though it may start from a minimum beside that path, and every method's highest free energy is on that same path, which needn't be the lowest by the other methods. These calculations missed their check against measurements. ωB97M-V's barriers are 13 kJ/mol (17%) off on average for molecules in water, and order 49 of 53 clearly different pairs rightly, but its differences are about as far off as the measured ones are large. Against films' etch rates it's 27 kJ/mol (30%) off for Si, Ge and their compounds, and 44 (54%) too low for metals' oxides. It orders only 24 of 35 clear pairs of films rightly, and wrongly makes nitride faster than silica in dilute HF, and Ge slower than Si in H₂O₂.", "In our oxidations by peroxides, ωB97M-V is on average 14 kJ/mol (about 12% of the barrier) above CCSD(T) at 100 highest saddles whose O–O is over 1.7 Å, by up to 49, but on average level with it at 292 shorter ones. So a barrier with a long O–O is probably too high, and its choice between two mechanisms with unlike O–O lengths is unreliable.", "The products' complex is the lowest oxidised form that was found, which may lie further steps beyond the last saddle."], "members": [{"member": "SiH(SiH₃)₂–H", "note": "Oxidation in several steps. Its record lists a doubt.", "ωB97M-V": 149.5, "PBE0-D3(BJ)": 137.7, "LC-ωPBE-D3(BJ)": 169.8, "CCSD(T)": 153.2, "ωB97M-V in C-PCM": 152.1}, {"member": "Si(SiH₃)₃–H", "note": "Oxidation in several steps. Its record lists a doubt.", "ωB97M-V": 149.4, "PBE0-D3(BJ)": 137.0, "LC-ωPBE-D3(BJ)": 170.8, "CCSD(T)": 153.5, "ωB97M-V in C-PCM": 152.3}]}, {"quantity": "the path's highest free energy above the separate reactants at 25 °C, in kJ/mol", "methods_and_checks": ["Each cluster is a free molecule, whose name gives the bond that breaks after a dash, or as atoms 1 and 2 of its SMILES, and one step's rate isn't a film's etch rate. The functionals' values are def2-TZVPD single points by PySCF 2.15.1, in SMD water unless another continuum is named, on B3LYP-D4's structures, which a learned potential proposed, and with B3LYP-D4's vibrations. Any CCSD(T) is Psi4 1.11's DLPNO, with MP2's correction to the basis limit and ωB97M-V's solvation. The separate reactants are the cluster alone, and the etchant with its waters, each at 1 mol/L but for water, which is pure. Every method's barrier is along the path whose top is the lowest found by ωB97M-V, though it may start from a minimum beside that path, and every method's highest free energy is on that same path, which needn't be the lowest by the other methods. These calculations missed their check against measurements. ωB97M-V's barriers are 13 kJ/mol (17%) off on average for molecules in water, and order 49 of 53 clearly different pairs rightly, but its differences are about as far off as the measured ones are large. Against films' etch rates it's 27 kJ/mol (30%) off for Si, Ge and their compounds, and 44 (54%) too low for metals' oxides. It orders only 24 of 35 clear pairs of films rightly, and wrongly makes nitride faster than silica in dilute HF, and Ge slower than Si in H₂O₂.", "In our oxidations by peroxides, ωB97M-V is on average 14 kJ/mol (about 12% of the barrier) above CCSD(T) at 100 highest saddles whose O–O is over 1.7 Å, by up to 49, but on average level with it at 292 shorter ones. So a barrier with a long O–O is probably too high, and its choice between two mechanisms with unlike O–O lengths is unreliable.", "The products' complex is the lowest oxidised form that was found, which may lie further steps beyond the last saddle."], "members": [{"member": "SiH(SiH₃)₂–H", "ωB97M-V": 149.5, "PBE0-D3(BJ)": 137.7, "LC-ωPBE-D3(BJ)": 169.8, "CCSD(T)": 153.2, "ωB97M-V in C-PCM": 152.1}, {"member": "Si(SiH₃)₃–H", "ωB97M-V": 149.4, "PBE0-D3(BJ)": 137.0, "LC-ωPBE-D3(BJ)": 170.8, "CCSD(T)": 153.5, "ωB97M-V in C-PCM": 152.3}]}, {"quantity": "the free energy of the whole reaction with the neutral reagent, between separate molecules with no explicit water at 25 °C, in kJ/mol", "methods_and_checks": ["Each cluster is a free molecule, whose name gives the bond that breaks after a dash, or as atoms 1 and 2 of its SMILES, and one step's rate isn't a film's etch rate. The functionals' values are def2-TZVPD single points by PySCF 2.15.1, in SMD water unless another continuum is named, on B3LYP-D4's structures, which a learned potential proposed, and with B3LYP-D4's vibrations. Any CCSD(T) is Psi4 1.11's DLPNO, with MP2's correction to the basis limit and ωB97M-V's solvation. The separate reactants are the cluster alone, and the etchant with its waters, each at 1 mol/L but for water, which is pure.", "Against eight measured equilibria, ωB97M-V's net reactions are 28 kJ/mol (109%) too favourable for the four in which HF replaces a borate's OH, and 6 (47%) off on average for the rest."], "members": [{"member": "SiH(SiH₃)₂–H", "ωB97M-V": -398.8, "PBE0-D3(BJ)": -393.0, "r²SCAN-D4": -395.1, "LC-ωPBE-D3(BJ)": -399.4, "CCSD(T)": -409.6, "ωB97M-V in C-PCM": -396.2}, {"member": "Si(SiH₃)₃–H", "ωB97M-V": -391.8, "PBE0-D3(BJ)": -385.7, "r²SCAN-D4": -387.7, "LC-ωPBE-D3(BJ)": -392.3, "CCSD(T)": -401.8, "ωB97M-V in C-PCM": -389.2}], "agreement": {"margin": 4.0, "all methods": {"on_each_member's_sign": {"agree": 2, "disagree": 0}, "on_each_pair's_order": {"agree": 1, "disagree": 0}}, "PBE0-D3(BJ) against ωB97M-V": {"on_each_member's_sign": {"agree": 2, "disagree": 0}, "on_each_pair's_order": {"agree": 1, "disagree": 0}, "mean_difference": 5.95, "mean_absolute_difference_as_percent_of_the_mean_size": 1.5, "mean_absolute_difference_in_changes_between_members_as_percent_of_their_mean_size": 4.3}, "r²SCAN-D4 against ωB97M-V": {"on_each_member's_sign": {"agree": 2, "disagree": 0}, "on_each_pair's_order": {"agree": 1, "disagree": 0}, "mean_difference": 3.9, "mean_absolute_difference_as_percent_of_the_mean_size": 1.0, "mean_absolute_difference_in_changes_between_members_as_percent_of_their_mean_size": 5.7}, "LC-ωPBE-D3(BJ) against ωB97M-V": {"on_each_member's_sign": {"agree": 2, "disagree": 0}, "on_each_pair's_order": {"agree": 1, "disagree": 0}, "mean_difference": -0.55, "mean_absolute_difference_as_percent_of_the_mean_size": 0.1, "mean_absolute_difference_in_changes_between_members_as_percent_of_their_mean_size": 1.4}, "CCSD(T) against ωB97M-V": {"on_each_member's_sign": {"agree": 2, "disagree": 0}, "on_each_pair's_order": {"agree": 1, "disagree": 0}, "mean_difference": -10.4, "mean_absolute_difference_as_percent_of_the_mean_size": 2.6, "mean_absolute_difference_in_changes_between_members_as_percent_of_their_mean_size": 11.4}, "ωB97M-V in C-PCM against ωB97M-V": {"on_each_member's_sign": {"agree": 2, "disagree": 0}, "on_each_pair's_order": {"agree": 1, "disagree": 0}, "mean_difference": 2.6, "mean_absolute_difference_as_percent_of_the_mean_size": 0.7, "mean_absolute_difference_in_changes_between_members_as_percent_of_their_mean_size": 0.0}}}]}